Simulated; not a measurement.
{"formula": "Na5Er4Si4O16F", "space_group": "I-4", "property": "Bader charges", "method": {"name": "r²SCAN, with Bader's analysis of the density", "program": "our DFT code", "known_error": "In our tests on ten compounds of lanthanides with 4f in the core, our DFT code's charge on the lanthanide was 0.03 to 0.08 e higher than VASP's, and no other element's differed by more."}, "notes": ["A Bader charge is not an oxidation state: in a salt it's usually smaller, and in an alloy it also counts how the atoms share the space.", "Our own script averages the atoms' charges, and gives any maximum of the density on a bond between two like atoms of a non-metal or metalloid to those atoms.", "The remaining notes are on the crystal's structure and ground state.", "Er is calculated as trivalent, with its 4f electrons held in the core, so their moment and levels are left out. Its PAW file is pslibrary's, regenerated with an added f projector that was set by agreement with VASP.", "The gap in r²SCAN is usually too narrow, but the 4f levels that are left out, above all Pr's and Tb's, can really lie inside a wide gap, and make the real one narrower still."], "values": {"mean_charges_e": {"Na": 0.89, "Er": 2.26, "Si": 3.3, "O": -1.61, "F": -0.85}, "mean_basin_volumes_Å3": {"Na": 8.3, "Er": 12.1, "Si": 2.7, "O": 15.0, "F": 11.3}}, "structure": {"cell": {"a": 11.449, "c": 5.369}, "sites": [["Na", "2a", 0, 0, 0], ["Na", "8g", 0.0893, 0.3948, 0.4911], ["Er", "8g", 0.1151, 0.8185, 0.4755], ["Si", "8g", 0.1043, 0.2469, 0.9884], ["O", "8g", 0.0331, 0.2057, 0.7409], ["O", "8g", 0.0489, 0.1852, 0.2339], ["O", "8g", 0.1107, 0.3882, 0.016], ["O", "8g", 0.2038, 0.7623, 0.0709], ["F", "2b", 0, 0, 0.5]], "relaxed_in": "r²SCAN", "starting_structure": "a calculated one from the Materials Project"}, "ground_state": {"method": "r²SCAN", "program": "our DFT code", "energy_above_hull_meV_per_atom": 3, "magnetic_order_without_4f_moments": "none"}, "run_times": {"this_property": ["Our DFT code, r²SCAN single point with Bader charges (30 atoms, 160 k-points): 25 s on 16 vCPUs (AMD EPYC)."]}}